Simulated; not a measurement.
{"formula": "MnTa2Se6", "space_group": "C2/m", "property": "one free layer's structure and bands, and the energy to peel it off the crystal", "method": {"name": "r²SCAN+rVV10", "program": "dft", "known_error": "Layers with moments or a Hubbard U are all but untested against measurement, and in our tests of r²SCAN+rVV10 on others its exfoliation energies lay within the wide scatter of measurements for three crystals and 35% under the one measurement for a fourth, and of gapless layers only graphene has been compared, whose work function it put 0.3 eV too low."}, "notes": ["The layer's values leave out spin–orbit coupling.", "The free layer keeps the order of spins that it has within the crystal, and no other was tried.", "r²SCAN can give a metal moments that the real one lacks, so the layer's may be false, and so may the bands that it has with them.", "The shortest contact between the crystal's layers is Se–Se.", "The layer was relaxed with about 14 Å of vacuum between its images, keeping its symmetry, and wasn't tested for distortions or unstable vibrations. Its cell is converged to about 0.3% by its stress, with any steps made between relaxations in fixed cells.", "The space group and the ground state are the bulk crystal's, as are the sizes of the errors in the later notes, though their warnings about the method hold for the layer too.", "The remaining notes are on the crystal's structure and ground state.", "Without a U, r²SCAN+rVV10 can turn an insulating sulfide or selenide with moments into a metal, as r²SCAN did GaV₄S₈ in our tests, though most such metals had no gap in HSE06 either.", "r²SCAN+rVV10 can give a metal moments that are too large, or that the real one lacks, and can choose the wrong order."], "caution": "The crystal's structure or ground state is in some doubt; see the notes after the results.", "structure": {"free_layer": {"layer_group_in_its_standard_setting": "c2/m11", "cell": {"a": 3.522, "b": 9.373, "gamma": 100.83}, "columns": ["element", "x", "y", "height_Å", "moment_within_its_sphere_μB"], "atoms": [["Mn", 0.0, 0.0, 0.0, 3.35], ["Ta", 0.3266, 0.6531, -0.037, 0.24], ["Ta", 0.6734, 0.3469, 0.037, 0.24], ["Se", 0.7772, 0.5544, -1.704, 0.0], ["Se", 0.1101, 0.2203, -1.47, -0.06], ["Se", 0.4454, 0.8907, -1.45, -0.09], ["Se", 0.5546, 0.1093, 1.45, -0.09], ["Se", 0.8899, 0.7797, 1.47, -0.06], ["Se", 0.2228, 0.4456, 1.704, 0.0]], "relaxed_in": "r²SCAN+rVV10"}, "bulk_crystal": {"cell": {"a": 13.77, "b": 3.522, "c": 8.551, "beta": 107.68}, "sites": [["Mn", "2a", 0, 0, 0], ["Ta", "4i", 0.3281, 0, 0.6508], ["Se", "4i", 0.132, 0, 0.5432], ["Se", "4i", 0.1893, 0, 0.1365], ["Se", "4i", 0.4772, 0, 0.1928]], "relaxed_in": "r²SCAN+rVV10", "starting_structure": "a calculated one from the Alexandria database"}}, "values": {"exfoliation_energy_meV_per_Å2": 24.3, "exfoliation_energy_meV_per_atom": 87, "layer_band_gap_eV": 0.0, "layer_states_at_fermi_level_per_eV_per_atom": 0.39, "layer_work_function_eV": 5.12, "layer_magnetic_order": "ferromagnetic", "layer_net_moment_μB_per_formula_unit": 3.89, "layer_thickness_between_outermost_nuclei_Å": 3.41, "layer_strain_when_freed_percent": 0.0, "layer_spacing_in_the_crystal_Å": 6.09, "shortest_contact_between_layers_Å": 3.48}, "ground_state": {"method": "r²SCAN+rVV10", "program": "dft", "energy_above_hull_meV_per_atom": 30, "magnetic_order": "ferromagnetic", "kind_of_order_is_decided_in_this_method": false}, "notes_on_the_results": {"notes": ["The remaining notes are on the crystal's structure and ground state.", "The magnetic order is undecided, since the lowest states are too close to rank with confidence."]}, "run_times": {"this_property": ["r²SCAN+rVV10 single point, 11 runs (9 atoms, spin-polarised): from 29 s (96 k-points, cell with vacuum) to 1.9 min (1,056 k-points) on 16 vCPUs (AMD EPYC), summing to 14 min.", "r²SCAN+rVV10 relaxation in a fixed cell, 4 runs (9 atoms, 96 k-points, spin-polarised, cell with vacuum): from 34 s (4 steps) to 45 s (5 steps) on 16 vCPUs (AMD EPYC), summing to 2.7 min.", "r²SCAN+rVV10 single point with band energies (9 atoms, 96 k-points, bands at 114 k-points, spin-polarised, cell with vacuum): 58 s on 16 vCPUs (AMD EPYC).", "Together these used 4.6 vCPU-hours."]}}